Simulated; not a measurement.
{"formula": "HfRh4Zn2Ga", "space_group": "P4/mmm", "property": "surface energy and work function", "of": {"face": "(1 0 1)", "termination": "half a plane of Zn, with Rh at 0.84 Å beneath it as cut"}, "method": {"name": "r²SCAN on a slab", "program": "dft", "known_error": "In our r²SCAN tests, work functions were 0.2 eV too low on average and up to 0.7 (37 faces of 16 crystals), and five elements' mean surface energies within 21% of measurement; compounds' are untested."}, "notes": ["The surface stress is rough: in our test on one face of a metal, it went from 0.8 to 1.9 N/m with the mesh and the thickness.", "The cut leaves half of one plane on each side, and a face that ends in a whole plane can have very different values.", "The cut breaks 24.8 Rh–Zn (2.60 to 2.69 Å), 15.5 Rh–Rh (2.94 to 3.03 Å), 9.3 Hf–Zn (3.03 to 3.08 Å), 9.3 Zn–Ga (3.03 to 3.08 Å), 6.2 Hf–Rh (2.69 Å) and 6.2 Rh–Ga (2.60 Å) bonds per nm², for the two new faces together.", "The slab is bare and stoichiometric. A learned potential (PET-OMat) chose its cut and starting positions, from which r²SCAN relaxed it. A reconstruction may have been missed, and no other thickness was tried.", "The values leave out spin–orbit coupling."], "structure": {"cell": {"a": 4.292, "c": 6.166}, "sites": [["Hf", "1a", 0, 0, 0], ["Rh", "4i", 0, 0.5, 0.262], ["Zn", "1b", 0, 0, 0.5], ["Zn", "1c", 0.5, 0.5, 0], ["Ga", "1d", 0.5, 0.5, 0.5]], "relaxed_in": "r²SCAN", "starting_structure": "a calculated one from the Open Quantum Materials Database", "slab": {"atoms": 48, "thickness_A": 10.6, "surface_cell": {"a": 7.51, "b": 8.58, "gamma": 90.0}}}, "values": {"surface_energy_J_per_m2": 2.3, "work_function_eV": 4.35, "tensile_surface_stress_averaged_over_directions_N_per_m": 1.5, "outer_atoms_move_out_from_slab_middle_A": {"Zn": -0.11}}, "ground_state": {"method": "r²SCAN", "program": "dft", "energy_above_hull_meV_per_atom": 0, "magnetic_order": "none"}, "notes_on_the_results": {"notes": ["Another cut of this face gives 2.36 J/m², as the mean of its two sides.", "Another cut of this face gives 2.31 J/m², as the mean of its two sides."]}, "run_times": {"this_property": ["The learned potential PET-OMat, first guess at the structure, which DFT may not use (8 atoms): 9 s on 4 vCPUs (AMD EPYC).", "The learned potential PET-OMat, screening and relaxations of candidate slabs, 3 runs (at most 112 atoms): from 40 s (1 face) to 3.3 min (13 faces) on 16 vCPUs (AMD EPYC), summing to 4.7 min.", "r²SCAN relaxation in a fixed cell, 6 runs (cell with vacuum): from 24 s (24 atoms, 81 k-points, 5 steps) to 2.5 min (48 atoms, 25 k-points, 5 steps) on 16 vCPUs, summing to 7.8 min.", "r²SCAN single point, 8 runs: from 21 s (16 atoms, 891 k-points) to 3.9 min (48 atoms, 56 k-points, cell with vacuum) on 16 vCPUs, summing to 10 min.", "r²SCAN single point, 3 runs (8 atoms): from 33 s (1,859 k-points) to 1.7 min (1,976 k-points) on 4 vCPUs (Intel Xeon), summing to 3.2 min.", "Together these used 6.3 vCPU-hours.", "These runs were for 6 cuts of its faces together."]}}